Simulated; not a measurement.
{"material": "amorphous SiO₂/largely crystalline HfO₂ with an oxide layer of 50% Ca and 50% Ce, at 10.9×10¹⁴ cations/cm²", "family": "thinner and thicker dipole layers between amorphous silica and largely crystalline hafnia", "design": {"dopant": "Ca", "codopant": "Ce", "share": 50, "cations": 12}, "added_cations_1e14_per_cm2": {"Ca": 5.44, "Ce": 5.44}, "method": "Learned potentials made this structure. NEP89 quenched the two films, and PET-MAD relaxed them, and then, with every mass set to 25 u, melted the middle of the stack at 5000 K, held it at 3200 K for 4.5 ps, cooled it to 1400 K in 9 ps and then to 100 K, and relaxed it. r²SCAN at 500 eV (PAW, Γ point, dipole correction) then relaxed it for up to 12 steps, towards 0.12 eV/Å. Atoms tagged 0 stayed where the potentials put them, and those tagged 2 moved as one body. The undoped stacks' and crystalline oxides' values were calculated beforehand in the DFT code, with the same PAW files. A threshold shift is the vacuum step of a blank, which is the same stack with a layer of HfO₂, less this stack's. The blank's layer has as many cations as this one. What HSE06 adds to the blank is taken from a blank with eight. No cell was tested for whether bonds still join the silica to the hafnia.", "check_against_measurements": "At this dose the method failed its check. With La, Al and Y, mean shifts from the blank were 0.37 V off, where predicting no shift gives 0.29, though the three came out in the measured order. From the stack with no layer, which wasn't the check's zero, they were 0.20 V off. The measured values were interpolated or scaled from other doses, and the other elements and quantities are unchecked at this one. No measured shift was compared for Ca. No measured shift was compared for Ce.", "limits": "There is no silicon channel, gate metal or fixed charge, and the layer was put at the interface by hand. The potentials have no explicit long-range electrostatics. PET-MAD's energies favour large dipoles more than r²SCAN's do, so it probably exaggerates differences between layers. The slab's free faces can set its gap. The melt's height is fixed by an assumed volume for each oxide, which the added thickness mostly repeats.", "note": "This is one small glass. Its step scatters from glass to glass by 0.6 to 1.2 V, depending on the layer, so only the mean of many is a prediction. A state's shares are as the DFT code divides it among the atoms, and another division would give other shares.", "zero_of_the_shifts": "The blank only adds HfO₂ to HfO₂, which should shift nothing, yet its vacuum step lies 0.41 ± 0.05 V from that of the stack with no layer, for an unknown cause. So the zero of these shifts is unsure by about that much, and those from the blank were mostly more negative than the measured ones.", "threshold_shift_of_all_cells_V": {"mean": -0.842, "standard_error": 0.06, "cells": 122, "mean_from_the_stack_with_no_layer": -0.416}, "r2SCAN": {"vacuum_step_hafnia_less_silica_eV": -0.174, "slab_gap_eV": 1.142, "highest_filled_state_shares": {"O": 0.94, "Si": 0.0, "Hf": 0.05, "Ca": 0.0, "Ce": 0.0}, "lowest_empty_state_shares": {"O": 0.03, "Si": 0.0, "Hf": 0.0, "Ca": 0.0, "Ce": 0.97}, "threshold_shift_V": -0.874, "largest_force_left_eV_per_angstrom": 0.682, "dopants": {"Ca": {"effective_coordination_number": 5.44, "oxygen_bond_angstrom": 2.384, "share_of_its_oxygens_on_Si": 0.55, "share_of_its_oxygens_on_Hf": 0.48}, "Ce": {"effective_coordination_number": 4.91, "oxygen_bond_angstrom": 2.223, "share_of_its_oxygens_on_Si": 0.48, "share_of_its_oxygens_on_Hf": 0.43}}, "Si_O_Si_bridges": 39, "oxygens_on_one_Si": 18, "O_O_bonds": 0}, "structure_from_the_learned_potentials": {"cell_angstrom": [10.5, 10.5, 30.0], "elements": "O O Si O O Si O O O O Si Si O Si O O Si Si Si O Si O O O Si Si O O O O Si Si O O O O Si O O O O O Si O Si Si O Si O O O O Si O O O O O O O O Si O Si Si Si O O Si O O O O O Hf O O O O O O Hf Hf Hf Hf O Hf Hf O O O O O O O Hf O Hf O O O O O O Hf O Hf Hf O O Hf O Hf O O O O O Hf Hf Hf O O Hf O O O Hf O O O Hf Hf O O Hf O O O O Hf Hf O O O O Ca Ca O Ce O O O O O Ca O O Ce Ca Ce O O O Ce Ce Ca O O O O Ce O Ca", "tags": "100111001101111001110010100101000110100000010100001100010110011111110101211221212111122111112222212112211222112221221111111122221112212212112222111111111111111111111111111111", "positions_angstrom": [[9.164, 3.561, 12.074], [4.109, 6.675, 7.25], [1.584, 4.051, 7.774], [9.015, 8.413, 11.467], [6.02, 0.231, 15.075], [2.833, 3.522, 10.404], [2.352, 7.379, 5.497], [8.678, 5.124, 7.391], [4.368, 4.089, 10.374], [8.848, 3.54, 9.5], [1.629, 8.667, 6.218], [9.447, 3.262, 13.687], [2.791, 6.886, 12.317], [1.884, 8.474, 9.427], [6.487, 10.303, 12.231], [1.655, 8.47, 7.844], [7.398, 9.168, 8.307], [3.837, 7.386, 11.248], [9.047, 9.92, 10.709], [10.456, 1.949, 13.788], [3.836, 0.393, 6.075], [2.869, 3.189, 7.306], [5.227, 6.491, 11.034], [0.127, 3.354, 7.609], [6.741, 9.38, 15.529], [7.943, 5.652, 6.027], [7.91, 9.407, 5.207], [1.204, 10.066, 12.628], [6.96, 10.434, 7.386], [3.221, 7.59, 9.775], [5.672, 6.67, 7.67], [6.789, 10.482, 5.766], [5.194, 10.15, 5.525], [2.428, 10.01, 9.729], [4.497, 8.775, 11.838], [5.534, 3.272, 6.432], [10.125, 7.173, 11.371], [0.074, 8.82, 5.73], [6.182, 8.06, 8.366], [6.534, 6.389, 6.339], [7.602, 4.289, 5.154], [2.514, 9.981, 5.823], [3.943, 3.288, 6.076], [1.204, 4.452, 17.872], [9.007, 8.393, 5.932], [4.982, 10.418, 11.733], [3.984, 0.674, 7.681], [2.973, 6.073, 6.244], [8.116, 2.613, 7.057], [3.692, 1.853, 5.322], [4.887, 0.319, 10.137], [1.872, 4.322, 9.359], [9.042, 3.619, 7.905], [3.614, 4.779, 5.422], [7.008, 1.477, 5.121], [3.812, 4.296, 18.983], [8.846, 6.849, 5.38], [2.837, 1.961, 9.859], [5.994, 5.591, 17.402], [8.65, 8.45, 7.531], [5.913, 5.393, 8.638], [3.56, 0.609, 9.263], [9.039, 0.556, 11.842], [8.594, 4.427, 10.837], [2.302, 7.05, 16.481], [5.609, 5.103, 10.223], [0.724, 7.731, 10.292], [9.274, 5.902, 10.719], [7.038, 2.917, 5.891], [7.724, 9.693, 9.772], [1.665, 5.462, 6.995], [3.944, 0.693, 12.653], [0.399, 5.995, 24.872], [7.861, 10.163, 18.491], [2.742, 4.223, 20.696], [8.039, 7.736, 22.864], [5.319, 0.741, 23.059], [1.888, 9.995, 19.909], [8.084, 2.484, 24.818], [4.223, 9.637, 21.318], [0.394, 2.495, 24.878], [0.871, 0.749, 20.857], [9.467, 9.446, 17.448], [8.129, 3.974, 20.746], [0.232, 2.708, 18.393], [0.392, 9.498, 24.879], [6.792, 4.235, 24.445], [8.319, 7.874, 20.733], [8.988, 5.076, 16.705], [10.26, 4.532, 14.236], [9.516, 9.665, 21.278], [9.611, 8.056, 19.202], [8.039, 4.233, 22.86], [8.084, 9.481, 24.824], [5.318, 4.24, 23.055], [1.541, 7.746, 24.45], [0.069, 0.743, 23.062], [3.182, 3.738, 17.071], [2.789, 7.752, 22.863], [4.065, 2.485, 21.242], [6.607, 8.174, 14.386], [8.039, 0.732, 22.866], [5.318, 7.744, 23.057], [6.854, 2.005, 20.446], [1.083, 1.564, 15.623], [0.067, 7.745, 23.063], [4.203, 2.491, 23.345], [6.79, 7.736, 24.448], [4.803, 0.209, 18.848], [5.034, 3.246, 16.35], [1.539, 0.745, 24.453], [8.088, 5.98, 24.819], [9.455, 2.49, 23.347], [6.816, 9.706, 20.714], [5.642, 2.489, 24.872], [2.835, 9.497, 24.823], [2.058, 2.02, 17.497], [9.35, 2.286, 21.29], [5.087, 0.836, 20.718], [5.95, 9.046, 18.82], [5.194, 5.88, 19.318], [2.154, 3.515, 11.858], [0.542, 10.304, 16.66], [8.268, 0.619, 20.363], [2.79, 4.244, 22.859], [2.84, 5.996, 24.814], [2.837, 2.499, 24.821], [9.457, 5.99, 23.346], [6.814, 7.303, 19.626], [1.43, 5.733, 20.304], [1.462, 2.584, 20.278], [9.453, 9.492, 23.35], [6.788, 0.736, 24.45], [4.388, 7.759, 18.9], [5.646, 5.989, 24.869], [4.207, 5.992, 23.341], [4.074, 5.849, 21.125], [0.069, 4.24, 23.061], [6.514, 4.643, 20.039], [8.337, 9.744, 15.687], [1.544, 4.243, 24.448], [4.202, 9.493, 23.348], [5.642, 9.489, 24.876], [2.79, 0.75, 22.866], [1.616, 7.546, 17.852], [3.331, 8.141, 15.837], [2.904, 9.296, 13.853], [2.748, 7.932, 20.532], [4.081, 5.457, 14.136], [5.261, 6.552, 15.608], [1.239, 6.552, 15.334], [2.723, 0.48, 15.305], [9.945, 2.307, 16.664], [6.148, 8.614, 16.84], [8.055, 2.896, 14.428], [7.954, 0.71, 13.793], [9.286, 3.977, 19.111], [9.541, 7.581, 16.7], [7.291, 3.93, 16.494], [4.413, 1.754, 14.644], [2.097, 5.139, 13.669], [7.105, 5.489, 14.977], [6.968, 4.613, 10.948], [0.026, 6.797, 12.862], [0.822, 1.075, 11.597], [9.351, 6.43, 15.036], [2.69, 10.046, 17.633], [3.301, 5.761, 16.714], [2.32, 3.307, 15.178], [10.379, 10.307, 9.92], [10.085, 0.867, 19.252], [0.015, 6.062, 18.684], [9.0, 5.971, 21.113], [6.776, 8.088, 12.158]]}, "structure_after_r2SCAN": {"cell_angstrom": [10.5, 10.5, 30.0], "elements": "O O Si O O Si O O O O Si Si O Si O O Si Si Si O Si O O O Si Si O O O O Si Si O O O O Si O O O O O Si O Si Si O Si O O O O Si O O O O O O O O Si O Si Si Si O O Si O O O O O Hf O O O O O O Hf Hf Hf Hf O Hf Hf O O O O O O O Hf O Hf O O O O O O Hf O Hf Hf O O Hf O Hf O O O O O Hf Hf Hf O O Hf O O O Hf O O O Hf Hf O O Hf O O O O Hf Hf O O O O Ca Ca O Ce O O O O O Ca O O Ce Ca Ce O O O Ce Ce Ca O O O O Ce O Ca", "tags": "100111001101111001110010100101000110100000010100001100010110011111110101211221212111122111112222212112211222112221221111111122221112212212112222111111111111111111111111111111", "positions_angstrom": [[9.291, 3.514, 12.054], [4.109, 6.675, 7.25], [1.584, 4.051, 7.774], [9.043, 8.34, 11.31], [6.58, -0.003, 15.191], [2.894, 3.508, 10.35], [2.352, 7.379, 5.497], [8.678, 5.124, 7.391], [4.41, 4.111, 10.378], [8.843, 3.482, 9.489], [1.629, 8.667, 6.218], [9.789, 3.13, 13.6], [2.937, 6.758, 12.362], [1.888, 8.466, 9.424], [6.186, 10.587, 12.436], [1.655, 8.47, 7.844], [7.398, 9.168, 8.307], [3.884, 7.359, 11.242], [9.184, 9.858, 10.598], [10.772, 1.79, 13.602], [3.836, 0.393, 6.075], [2.869, 3.189, 7.306], [5.316, 6.546, 10.984], [0.127, 3.354, 7.609], [7.209, 9.053, 15.399], [7.943, 5.652, 6.027], [7.91, 9.407, 5.207], [1.148, 9.782, 12.602], [6.96, 10.434, 7.386], [3.239, 7.596, 9.788], [5.672, 6.67, 7.67], [6.789, 10.482, 5.766], [5.194, 10.15, 5.525], [2.478, 10.0, 9.727], [4.455, 8.798, 11.839], [5.534, 3.272, 6.432], [10.153, 7.106, 11.313], [0.074, 8.82, 5.73], [6.182, 8.06, 8.366], [6.534, 6.389, 6.339], [7.602, 4.289, 5.154], [2.514, 9.981, 5.823], [3.943, 3.288, 6.076], [1.654, 3.975, 17.59], [9.007, 8.393, 5.932], [4.769, 10.471, 11.695], [3.984, 0.674, 7.681], [2.973, 6.073, 6.244], [8.116, 2.613, 7.057], [3.692, 1.853, 5.322], [4.936, 0.257, 10.076], [1.898, 4.317, 9.35], [9.042, 3.619, 7.905], [3.614, 4.779, 5.422], [7.008, 1.477, 5.121], [4.243, 3.899, 18.684], [8.846, 6.849, 5.38], [2.907, 1.966, 9.768], [6.119, 5.295, 17.048], [8.65, 8.45, 7.531], [5.913, 5.393, 8.638], [3.603, 0.591, 9.24], [9.146, 0.458, 11.745], [8.652, 4.362, 10.842], [2.723, 6.66, 16.282], [5.674, 5.111, 10.238], [0.791, 7.63, 10.273], [9.366, 5.81, 10.677], [7.038, 2.917, 5.891], [7.743, 9.701, 9.779], [1.665, 5.462, 6.995], [3.555, 0.796, 12.309], [0.747, 5.544, 24.572], [8.263, 9.702, 18.266], [3.139, 3.76, 20.408], [8.387, 7.286, 22.563], [5.666, 0.29, 22.758], [2.246, 9.519, 19.618], [8.431, 2.034, 24.517], [4.568, 9.184, 21.003], [0.741, 2.045, 24.577], [1.272, 0.255, 20.607], [9.962, 9.073, 17.304], [8.5, 3.494, 20.399], [0.717, 2.234, 18.145], [0.74, 9.047, 24.578], [7.139, 3.785, 24.145], [8.747, 7.423, 20.471], [9.306, 4.784, 16.647], [10.693, 4.362, 14.12], [9.893, 9.248, 20.997], [10.089, 7.625, 19.019], [8.387, 3.783, 22.559], [8.431, 9.031, 24.523], [5.666, 3.79, 22.755], [1.889, 7.296, 24.149], [0.416, 0.292, 22.761], [3.623, 3.312, 16.812], [3.137, 7.301, 22.562], [4.458, 2.036, 20.943], [6.949, 8.033, 14.114], [8.387, 0.282, 22.565], [5.666, 7.293, 22.757], [7.243, 1.63, 20.178], [1.53, 1.135, 15.363], [0.414, 7.295, 22.762], [4.551, 2.041, 23.044], [7.137, 7.286, 24.148], [5.21, -0.237, 18.572], [5.45, 2.795, 16.121], [1.887, 0.295, 24.152], [8.436, 5.53, 24.518], [9.802, 2.039, 23.046], [7.155, 9.327, 20.453], [5.99, 2.038, 24.572], [3.182, 9.046, 24.522], [2.535, 1.557, 17.211], [9.722, 1.857, 20.987], [5.474, 0.368, 20.45], [6.346, 8.592, 18.588], [5.66, 5.439, 19.063], [2.216, 3.439, 11.796], [1.027, 9.83, 16.394], [8.649, 0.196, 20.106], [3.138, 3.793, 22.559], [3.188, 5.545, 24.513], [3.185, 2.048, 24.52], [9.804, 5.539, 23.046], [7.23, 6.849, 19.395], [1.829, 5.231, 20.071], [1.89, 2.079, 19.992], [9.8, 9.042, 23.049], [7.136, 0.285, 24.149], [4.821, 7.273, 18.655], [5.994, 5.539, 24.569], [4.554, 5.542, 23.04], [4.547, 5.354, 20.834], [0.416, 3.79, 22.761], [7.171, 4.134, 19.157], [8.836, 9.262, 15.505], [1.892, 3.793, 24.147], [4.55, 9.042, 23.047], [5.989, 9.038, 24.575], [3.137, 0.299, 22.565], [2.126, 6.975, 17.729], [3.813, 7.75, 15.762], [2.486, 8.53, 13.917], [3.117, 7.442, 20.206], [4.586, 5.079, 13.689], [5.666, 6.301, 15.198], [1.652, 6.536, 15.062], [3.126, -0.032, 15.023], [10.421, 1.811, 16.416], [6.617, 8.162, 16.618], [8.459, 2.75, 14.428], [8.26, 0.619, 13.785], [9.842, 3.486, 18.939], [10.117, 7.208, 16.608], [7.588, 3.676, 16.47], [4.828, 1.233, 14.419], [2.573, 4.754, 13.667], [7.545, 5.367, 14.801], [7.026, 4.59, 10.954], [0.025, 6.833, 12.835], [1.124, 0.862, 11.6], [9.644, 6.267, 14.87], [3.193, 9.679, 17.385], [3.541, 5.244, 16.1], [2.782, 2.812, 14.898], [10.519, 10.148, 9.796], [10.476, 0.388, 18.957], [0.393, 5.584, 18.44], [9.332, 5.507, 20.804], [6.798, 8.374, 11.923]]}, "run_times": ["melt and quench of 2 cells with the learned potential PET-MAD, 64 runs (174 atoms): 2,897 to 6,172 s each on 4 vCPUs (AMD EPYC, Intel Xeon).", "r²SCAN relaxation, 128 runs (174 atoms): 492 to 6,508 s each on 16 vCPUs (AMD EPYC, Intel Xeon).", "HSE06 single point, 3 runs (174 atoms): 1,021 to 1,399 s each on 16 vCPUs (Intel Xeon)."]}